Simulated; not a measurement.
{"film": "amorphous In₂O₃", "defect": "one added H", "method": "Plane-wave PAW DFT in VASP 6.6.1, with the potentials In_d, Ga_d_GW, Zn, O and H, at 450 eV, in a periodic amorphous cell of about 72 metal atoms, made self-consistent at the one k-point (¼, ¼, ¼). Each run begins with a rough one in PBEsol, which in a charged cell gives a BRMIX warning, as it starts from neutral atoms. Every run is a single point at a structure that r²SCAN relaxed in our DFT code, in a cell that a learned potential had quenched. A defect's structure is a minimum from a search about one site. It needn't be the lowest there, nor its charge the stable one. The cell has one defect for about 100 O, and a uniform background cancels any charge. Its O are matched to the perfect film's by the least movement, which also names any vacant site, and a distance from the defect is from the nearest of that site and its H. The O K edge is the absorption of X-rays by one O's 1s electron, in the dipole approximation, as the mean of three polarisations. The cell is made self-consistent, without spin, with a whole 1s electron or half of one taken from that O and from the cell, in the meta-GGA r²SCAN or LAK. With that density held, the empty levels are found at four special k-points. A line's energy is its level, plus the cost in total energy of the whole hole in the same functional, plus one constant for each method, which puts crystalline ZnO's highest peak at 537.6 eV, the median of seven published spectra, which span 1.1 eV. Lines are Gaussians, 1 eV wide at half height, and there are no vibrations or excitations of a second electron. Everything is for 528 to 548 eV. The edge is where the cross-section first reaches 0.25 Mb, the mean energy is weighted by it, and a peak is a maximum that stands out by 3% of the highest. An initial-state shift is the depth of r²SCAN's 1s level with no hole, less the mean in the perfect cell. For that, the levels of the half of the atoms that lie furthest from the defect are aligned with the perfect cell's. The O is the hydroxyl's, or at a vacancy the one within 4 Å whose level the vacancy changes most, up or down. It's compared with the O at the same site of the perfect film. A film's spectrum would be the mean over all its O. The initial-state shifts aren't corrected for the charged defect's periodic images or background. In, Ga and Zn count as bonded to O within 2.65, 2.35 and 2.5 Å, and to H within 2.45, 2.2 and 2.25, and H to O within 1.3.", "film's_making": "The film is modelled by 7 cubic, periodic and stoichiometric cells of 180 atoms, with no surface and no hydrogen of their own. A learned potential cooled each from a melt, at 30 K/ps from 1,900 to 700 K, at no pressure. Most compositions were cooled more slowly, but those like this one then tend to crystallise. 5 more of this film's cells were dropped for beginning to crystallise. r²SCAN relaxed the cells to zero pressure, though a cube keeps a shear stress of about 1 GPa, and aged them: it put a vacancy (neutral, and +2) or a proton at each O, or a hydride beside each metal atom, relaxed, undid that and relaxed again, and kept any form that was over 0.04 eV lower with no O–O or metal–metal bond. A wider search can still find lower ones. A sputtered or ALD film isn't made so, and its structure may differ.", "known_errors": "At three sites in r²SCAN with a whole hole, a 3×3×3 mesh in place of the four k-points changed the cross-section by 1% on average, and moved the edge and peaks by at most 0.1 eV, though a faint peak can come or go. No larger cell was tried, and no second code has repeated a spectrum.", "lab_check": "Six measured peaks of crystalline β-Ga₂O₃, In₂O₃ and Mg(OH)₂ were compared with our nearest ones. On the scale that we had fixed beforehand, from the highest peaks of ZnO and MgO, r²SCAN's with a whole hole were 1.0 eV off on average, or 30% of the peaks' spacing, which misses our bar of 15%. That matched different peaks of MgO, so after seeing the spectra we set the scale here on ZnO alone. On it the miss is 0.5 eV (15%) with a whole hole in either functional, which is no fresh test. Half a hole does as well on the oxides, but gives no separate first peak in the hydroxide. The heights weren't checked, and we found no measured spectrum of a film like these or of a defect.", "series": "O K edges: added H atoms in amorphous In₂O₃", "cell": {"name": "cell 7, site 157", "atoms_with_no_defect": "In72 O108", "side_Å": 13.59, "film's_density_g/cm³": 6.77}, "charge": "+1", "hydrogen_is": "a hydroxyl", "atoms_within_4_Å_of_the_defect_or_described_below,_by_their_numbers_in_this_cell,_xyz_in_Å": "H 180: 0.00 0.00 0.00; O 157: -0.86 0.46 0.06; O 148: 1.60 -0.87 0.93; In 25: -2.22 -0.87 1.15; In 50: -0.37 2.63 0.68; In 24: 2.51 -1.64 -0.73; O 79: 1.46 2.25 1.63; O 164: -1.65 -2.71 0.17; In 35: -2.59 1.39 -1.44; O 144: -1.11 -1.14 2.87; In 27: 0.89 -2.04 2.60; O 128: -1.46 2.06 2.37; O 83: -1.42 2.99 -1.06; In 26: 2.64 0.54 2.21; O 168: 2.21 -0.92 -2.62; O 81: -3.56 0.12 -0.15; O 96: 0.32 1.54 -3.34; O 139: -0.61 -1.77 -3.40; O 150: 1.33 -0.17 3.70; In 42: -0.63 0.79 3.83", "about_this_form": ["A wider search in r²SCAN has since found a lower form at this site and charge.", "The film doesn't go back once this defect is undone, so its changes include a lasting rearrangement."], "O": "atom 157", "is": "a hydroxyl's O", "neighbours_(and_how_many_O_each_metal_has)": "In at 2.19 Å (5 O), In at 2.31 Å (6 O), In at 2.47 Å (5 O); H at 0.974 Å", "from_the_defect_Å": 0.97, "in_the_perfect_film": "In at 2.03 Å (4 O), In at 2.13 Å (6 O), In at 2.15 Å (5 O)", "moved_from_there_Å": 0.65, "initial-state_shift_in_r²SCAN_eV": 0.36, "of_which_the_change_from_the_perfect_film_eV": 0.79, "absorption_in_the_perfect_film": {"cross-section_in_Mb_at_every_0.5_eV_from_528_eV": {"r²SCAN, whole hole": "0.00 0.00 0.00 0.02 0.07 0.18 0.31 0.48 0.65 0.86 0.99 0.89 0.72 0.61 0.54 0.47 0.46 0.48 0.48 0.51 0.56 0.60 0.65 0.69 0.62 0.54 0.48 0.44 0.40 0.41 0.41 0.39 0.37 0.35 0.34 0.36 0.38 0.37 0.35 0.38 0.41", "r²SCAN, half a hole": "0.00 0.00 0.02 0.05 0.11 0.20 0.34 0.48 0.63 0.88 1.06 1.04 0.92 0.80 0.65 0.56 0.57 0.56 0.57 0.63 0.68 0.72 0.77 0.76 0.71 0.65 0.61 0.54 0.50 0.49 0.48 0.48 0.45 0.41 0.42 0.43 0.41 0.38 0.39 0.43 0.46", "LAK, whole hole": "0.00 0.00 0.01 0.03 0.09 0.20 0.33 0.49 0.64 0.83 0.96 0.89 0.75 0.61 0.51 0.45 0.45 0.45 0.45 0.48 0.55 0.59 0.63 0.63 0.57 0.51 0.46 0.42 0.40 0.41 0.41 0.39 0.36 0.34 0.35 0.38 0.39 0.36 0.36 0.38 0.40"}, "peaks_in_eV_(and_Mb)": {"r²SCAN, whole hole": "533.0 (0.99), 539.4 (0.69), 546.1 (0.38)", "r²SCAN, half a hole": "533.1 (1.07), 539.1 (0.77)", "LAK, whole hole": "533.0 (0.96), 539.3 (0.64), 545.8 (0.39)"}, "edge_eV": {"r²SCAN, whole hole": 530.78, "r²SCAN, half a hole": 530.69, "LAK, whole hole": 530.71}, "mean_energy_eV": {"r²SCAN, whole hole": 538.26, "r²SCAN, half a hole": 538.32, "LAK, whole hole": 538.25}}, "absorption_with_the_defect": {"cross-section_in_Mb_at_every_0.5_eV_from_528_eV": {"r²SCAN, whole hole": "0.00 0.00 0.00 0.00 0.00 0.00 0.00 0.01 0.04 0.11 0.22 0.40 0.65 0.90 1.05 1.00 0.94 0.86 0.75 0.86 1.07 1.09 1.00 0.88 0.75 0.62 0.51 0.43 0.38 0.37 0.38 0.39 0.39 0.37 0.35 0.35 0.37 0.38 0.40 0.40 0.38", "r²SCAN, half a hole": "0.00 0.00 0.00 0.00 0.00 0.00 0.01 0.03 0.07 0.13 0.20 0.33 0.53 0.72 0.77 0.73 0.77 0.75 0.66 0.72 0.89 1.05 1.21 1.28 1.22 1.03 0.86 0.68 0.56 0.53 0.53 0.52 0.49 0.44 0.41 0.43 0.44 0.47 0.47 0.44 0.43", "LAK, whole hole": "0.00 0.00 0.00 0.00 0.00 0.00 0.00 0.01 0.04 0.12 0.24 0.43 0.67 0.95 1.12 1.04 0.90 0.80 0.72 0.83 1.00 1.01 0.91 0.83 0.75 0.64 0.50 0.41 0.37 0.37 0.39 0.41 0.40 0.38 0.35 0.34 0.36 0.37 0.40 0.40 0.38"}, "peaks_in_eV_(and_Mb)": {"r²SCAN, whole hole": "535.1 (1.05), 538.3 (1.11)", "r²SCAN, half a hole": "534.8 (0.77), 536.2 (0.78), 539.5 (1.29), 546.7 (0.48)", "LAK, whole hole": "535.1 (1.13), 538.2 (1.02), 543.6 (0.41)"}, "edge_eV": {"r²SCAN, whole hole": 533.09, "r²SCAN, half a hole": 533.23, "LAK, whole hole": 533.02}, "mean_energy_eV": {"r²SCAN, whole hole": 539.17, "r²SCAN, half a hole": 539.82, "LAK, whole hole": 539.13}}, "change_from_the_perfect_film_eV": {"edge": {"r²SCAN, whole hole": 2.31, "r²SCAN, half a hole": 2.53, "LAK, whole hole": 2.31}, "mean energy": {"r²SCAN, whole hole": 0.91, "r²SCAN, half a hole": 1.51, "LAK, whole hole": 0.88}}, "run_times": ["r²SCAN ground state, with core levels and field gradients, in VASP, 2 runs (180 to 181 atoms): 506 to 606 s each on 16 vCPUs (AMD EPYC, Intel Xeon).", "r²SCAN single point with a core hole, and its absorption at that density, in VASP, 2 runs (180 to 181 atoms): 1,648 to 2,070 s each on 16 vCPUs (AMD EPYC, Intel Xeon).", "r²SCAN single point with half a core hole, and its absorption at that density, in VASP, 2 runs (180 to 181 atoms): 2,350 to 7,799 s each on 16 vCPUs (AMD EPYC).", "LAK single point with a core hole, and its absorption at that density, in VASP, 2 runs (180 to 181 atoms): 2,652 to 3,514 s each on 16 vCPUs (AMD EPYC).", "LAK ground state, with core levels and field gradients, in VASP, 2 runs (180 to 181 atoms): 807 to 981 s each on 16 vCPUs (AMD EPYC)."]}